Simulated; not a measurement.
{"formula": "Mg3Ir5B2", "space_group": "P4/mbm", "property": "Bader charges", "method": {"name": "r²SCAN, with Bader's analysis of the density", "program": "our DFT code", "known_error": "In our tests on over 100 crystals, our DFT code's and VASP's mean charges of an element differed by 0.01 e in the median, and by about 0.3 e at most, in perchlorates, where our DFT code's match a calculation with all the electrons."}, "notes": ["Sites are numbered by element in the order of the structure's list, and are given only where an element's atoms differ by 0.05 e or more.", "A Bader charge is not an oxidation state: in a salt it's usually smaller, and in an alloy it also counts how the atoms share the space.", "Our own script averages the atoms' charges, and gives any maximum of the density on a bond between two like atoms of a non-metal or metalloid to those atoms.", "Electrons between the atoms, as in an electride, count as an atom's unless the density has a maximum there.", "The values leave out spin–orbit coupling."], "structure": {"cell": {"a": 9.475, "c": 2.937}, "sites": [["Mg", "2a", 0, 0, 0], ["Mg", "4g", 0.1775, 0.6775, 0], ["Ir", "2c", 0, 0.5, 0.5], ["Ir", "8j", 0.071, 0.2188, 0.5], ["B", "4g", 0.3744, 0.8744, 0]], "relaxed_in": "r²SCAN", "starting_structure": "a calculated one from the Alexandria database"}, "values": {"mean_charges_e": {"Mg": 1.64, "Ir": -1.07, "B": 0.21}, "charges_of_unlike_sites_e": {"Mg1": 1.59, "Mg2": 1.66, "Ir1": -0.75, "Ir2": -1.15}, "mean_basin_volumes_Å3": {"Mg": 5.0, "Ir": 20.9, "B": 6.2}}, "ground_state": {"method": "r²SCAN", "program": "our DFT code", "energy_above_hull_meV_per_atom": 12, "magnetic_order": "none"}, "notes_on_the_results": {"notes": ["The remaining notes are on the crystal's structure and ground state.", "Spin–orbit coupling takes the ground state's density of states at the Fermi level from 0.29 to 0.38 per eV per atom."]}, "run_times": {"this_property": ["Our DFT code, r²SCAN single point with Bader charges (20 atoms, 324 k-points): 25 s on 16 vCPUs (AMD EPYC)."]}}